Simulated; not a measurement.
{"formula": "SrSnTe2", "space_group": "P4/mmm", "property": "Seebeck coefficient against doping and temperature", "of": {"carriers": "electrons"}, "method": {"name": "Boltzmann equation at a constant relaxation time, on r²SCAN's bands with spin–orbit coupling and without rVV10", "program": "The DFT code and BoltzTraP2 26.3.1", "known_error": "In our tests on 18 doped crystals with gaps under 1 eV in r²SCAN, it missed 76 measured coefficients by 24 μV/K in the median, and nine in ten by under 100."}, "notes": ["BoltzTraP2 interpolated the bands from 241 k-points that symmetry leaves distinct, and misses further points near the edges by about 1 meV.", "The undoped values hang on the gap, and the coefficient above all on the assumption that electrons and holes have the same relaxation time. At 300 K they hold only for a perfect crystal, since a real one's defects can outnumber so few carriers.", "Each mass is that of one parabolic band with as many electrons and the same conductivity or Seebeck coefficient. Those are of the electrons alone, and count the undoped crystal's own among them.", "The values without an axis are for grains of all orientations side by side.", "While one sign of carrier conducts, the coefficient depends on how the relaxation time changes with energy, and not on its length. The second set of values has scattering in proportion to the density of states, which in doped crystals missed measurements by more, nearly always falling short, and sometimes had the wrong sign.", "Doping only moves the Fermi level in the static crystal's bands, which is crude at 10²¹ per cm³. Phonon drag and polarons are left out, and whether the crystal can be so doped or so heated isn't calculated.", "The remaining notes are on the crystal's structure and ground state.", "The ground state's two gaps alone don't show whether spin–orbit coupling has inverted the bands.", "Without spin–orbit coupling, a narrow gap in r²SCAN+rVV10 of a compound of Sb, Te, Hg or Tl can be too wide as well as too narrow.", "With spin–orbit coupling a gap in r²SCAN+rVV10 is usually too narrow, unless the bands are inverted, so it needn't be nearer the real one than the gap without."], "caution": "Some of these results are doubtful; see the notes after them.", "structure": {"cell": {"a": 4.605, "c": 6.525}, "sites": [["Sr", "1a", 0, 0, 0], ["Sn", "1d", 0.5, 0.5, 0.5], ["Te", "1b", 0, 0, 0.5], ["Te", "1c", 0.5, 0.5, 0]], "relaxed_in": "r²SCAN+rVV10", "starting_structure": "a calculated one from the Open Quantum Materials Database"}, "values": {"net_doping_per_cm3": [1e+18, 1e+19, 1e+20, 1e+21], "seebeck_coefficient_microvolt_per_K": {"300 K": [-259, -122, -72, null], "600 K": [-348, -245, -147, -89], "900 K": [-49, -313, -219, -123]}, "seebeck_coefficient_with_scattering_by_density_of_states_microvolt_per_K": {"300 K": [-176, -35, -10, null], "600 K": [-204, -111, -26, -26], "900 K": [44, -131, -57, -41]}, "seebeck_coefficient_by_axis_microvolt_per_K": {"a": {"300 K": [-259, -121, -72, null], "600 K": [-337, -245, -147, -86], "900 K": [-4, -304, -218, -120]}, "c": {"300 K": [-261, -123, -71, null], "600 K": [-370, -246, -146, -94], "900 K": [-177, -333, -221, -129]}}, "conductivity_over_relaxation_time_1e18_per_ohm_m_s": {"300 K": [0.25, 1.9, 13, null], "600 K": [0.19, 1.6, 12, 110], "900 K": [0.64, 1.5, 12, 110]}, "conductivity_over_relaxation_time_by_axis_1e18_per_ohm_m_s": {"a": {"300 K": [0.25, 1.9, 13, null], "600 K": [0.2, 1.6, 13, 110], "900 K": [0.71, 1.5, 12, 110]}, "c": {"300 K": [0.23, 1.8, 12, null], "600 K": [0.18, 1.5, 12, 100], "900 K": [0.5, 1.4, 11, 100]}}, "undoped_seebeck_coefficient_microvolt_per_K": {"300 K": 113, "600 K": 77, "900 K": 45}, "undoped_seebeck_coefficient_with_scattering_by_density_of_states_microvolt_per_K": {"300 K": 210, "600 K": 140, "900 K": 89}, "undoped_seebeck_coefficient_by_axis_microvolt_per_K": {"a": {"300 K": 148, "600 K": 117, "900 K": 90}, "c": {"300 K": 23, "600 K": -37, "900 K": -93}}, "undoped_conductivity_over_relaxation_time_1e18_per_ohm_m_s": {"300 K": 0.0013, "600 K": 0.097, "900 K": 0.64}, "undoped_conductivity_over_relaxation_time_by_axis_1e18_per_ohm_m_s": {"a": {"300 K": 0.0014, "600 K": 0.11, "900 K": 0.72}, "c": {"300 K": 0.0011, "600 K": 0.076, "900 K": 0.47}}, "undoped_carriers_of_each_sign_per_cm3": {"300 K": 2100000000000000.0, "600 K": 2.2e+17, "900 K": 2e+18}, "fermi_level_above_the_conduction_band_bottom_eV": {"300 K": [-0.01, 0.08, 0.24, null], "600 K": [-0.1, 0.03, 0.21, 0.5], "900 K": [-0.16, -0.05, 0.16, 0.47]}, "conductivity_mass_in_electron_masses": {"300 K": [0.11, 0.15, 0.23, null], "600 K": [0.16, 0.18, 0.23, 0.26], "900 K": [0.2, 0.21, 0.24, 0.27]}, "seebeck_mass_in_electron_masses": {"300 K": [0.16, 0.21, 0.53, null], "600 K": [0.28, 0.33, 0.64, 1.6], "900 K": [0.51, 0.55, 0.81, 1.5]}, "highest_power_factor_over_relaxation_time_1e10_W_per_m_K2_s": {"300 K": 24, "600 K": 84, "900 K": 160}, "doping_at_that_power_factor_per_cm3": {"300 K": 9e+20, "600 K": 1e+21, "900 K": 1e+21}, "seebeck_coefficient_at_that_power_factor_microvolt_per_K": {"300 K": -48, "600 K": -89, "900 K": -123}, "with_a_coefficient_of_at_least_100_microvolt_per_K": {"highest_power_factor_over_relaxation_time_1e10_W_per_m_K2_s": {"300 K": 3.4, "600 K": 73}, "doping_at_that_power_factor_per_cm3": {"300 K": 2e+19, "600 K": 7e+20}, "seebeck_coefficient_at_that_power_factor_microvolt_per_K": {"300 K": -100, "600 K": -101}}, "gap_of_these_bands_eV": 0.34}, "ground_state": {"method": "r²SCAN+rVV10", "program": "dft", "energy_above_hull_meV_per_atom": 32, "magnetic_order": "none"}, "notes_on_the_results": {"notes": ["The undoped crystal's own electrons and holes change the coefficient by 10 μV/K or more up to 10¹⁸ per cm³ at 600 K and up to 10¹⁹ at 900 K, and the second set's often at heavier doping and lower temperature too. Those values hang on the gap, and on giving electrons and holes the same relaxation time. r²SCAN usually makes a gap too narrow. HSE06 gives these bands a gap of 0.50 eV.", "The bands have a gap of 0.34 eV, against a gap of 0.58 eV without spin–orbit coupling.", "Within 0.3 eV of their bottom, the conduction bands have minima at R (2 valleys). Valleys with a barrier of under 15 meV between them count as one.", "A null Seebeck coefficient at one doping is where the Fermi level would lie over 0.5 eV beyond the gap, which wasn't calculated.", "The highest power factor is sought among the dopings of 10¹⁷ to 10²¹ per cm³ that give the coefficient the carriers' own sign, and leave the Fermi level within 0.5 eV of the gap. At 300, 600 and 900 K it is still rising at one of those limits. At 300 and 600 K its coefficient is under 100 μV/K in size, so the carriers' own conduction of heat would leave a poor thermoelectric."]}, "run_times": {"this_property": ["r²SCAN single point, 2 runs (4 atoms): 4 s (64 k-points) and 7 s (256 k-points) on 4 vCPUs (AMD EPYC).", "r²SCAN single point with band energies, 2 runs (4 atoms, 150 k-points): 6 s (bands at 4 k-points) and 10 s (bands at 90 k-points) on 4 vCPUs (AMD EPYC).", "r²SCAN+SOC single point with band energies, 2 runs (4 atoms, 150 k-points): 27 s (bands at 31 k-points) and 31 s (bands at 39 k-points) on 4 vCPUs (Intel Xeon).", "r²SCAN+SOC single point with band energies, 2 runs (4 atoms, 150 k-points): 8 s (bands at 105 k-points) and 11 s (bands at 90 k-points) on 16 vCPUs (AMD EPYC).", "BoltzTraP2, band interpolation and Boltzmann transport (4 atoms, 5 bands, 241 irreducible k-points): 7 s on 4 vCPUs (AMD EPYC).", "BoltzTraP2, band interpolation and search for valleys (4 atoms, 5 bands, 241 irreducible k-points): 6 s on 4 vCPUs (AMD EPYC).", "Together these used 12 vCPU-minutes."]}}